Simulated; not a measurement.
{"formula": "Ca2ScSbO6", "space_group": "P2_1/c", "property": "point defect", "of": {"defect": "Sb vacancy"}, "method": {"name": "DD-RSH-CAM supercell at one k-point, with the atoms held where r²SCAN left them after a search in PBEsol, and corrected for its size", "program": "Our DFT code for the hybrid's energies, with VASP 6.6.1 for the search and the defect's orbitals, our DFT code for the band gap and the permittivities, and pydefect 0.10.1 for the correction", "known_error": "This sort of defect wasn't checked systematically, but donors' levels deeper than 0.1 eV were 0.4 eV from measured ones on average, and anion vacancies' 0.2 eV. Those checks against measurement, and any on this hybrid's levels in the notes, took its energies from VASP, and weren't repeated with our DFT code's, which are used here."}, "notes": ["Charges from +3 to −5 were calculated, in a supercell of 80 atoms whose images lie 11.0 Å apart. There, at one mean-value k-point, away from Γ, VASP relaxed 82 defect structures with PBEsol, and then, with r²SCAN, the best at each charge that the defect held. A relaxation stops, often at its first step in the second functional, once it is predicted to gain under 4 meV more in the first or 8 meV in the second, and that gain is counted. One that runs out of steps may have up to 50 meV left. The size correction (after Kumagai and Oba) uses a static permittivity of 16 to 21 by axis.", "Only the nearest neighbours are listed, so longer bonds may be left out.", "In our tests on nine oxides of Zn, Cd or main-group metals, DD-RSH-CAM's gap was always wider than the measured one, by 0.7 eV on average. So this gap may be too wide, and levels may lie nearer one edge or both than is given.", "The remaining notes are on the crystal's structure and ground state.", "The gap in r²SCAN is typically 20 to 30% too narrow, by our tests."], "caution": "Some of these results are doubtful; see the notes after them.", "structure": {"cell": {"a": 5.49, "b": 5.643, "c": 9.582, "beta": 124.96}, "sites": [["Ca", "4e", 0.2624, 0.05, 0.7497], ["Sc", "2a", 0, 0, 0], ["Sb", "2d", 0.5, 0, 0.5], ["O", "4e", 0.1615, 0.0329, 0.2574], ["O", "4e", 0.2583, 0.6974, 0.049], ["O", "4e", 0.3582, 0.211, 0.0519]], "relaxed_in": "r²SCAN", "starting_structure": "a calculated one from the Materials Project"}, "values": {"host_band_gap_eV": 7.49, "stable_charges": [3, -1, -5], "further_charges_may_be_stable": true, "transition_levels": [{"charges": "+3/-1", "above_valence_band_eV": 2.98, "below_conduction_band_eV": 4.5}, {"charges": "-1/-5", "above_valence_band_eV": 3.62, "below_conduction_band_eV": 3.87}]}, "ground_state": {"method": "r²SCAN", "program": "our DFT code", "energy_above_hull_meV_per_atom": 0, "magnetic_order": "none"}, "notes_on_the_results": {"notes": ["VASP then ran DD-RSH-CAM on ten of the defect's structures and on the perfect cell, with the atoms held. Those are the states that were stable in r²SCAN or might become so, and the hybrid hasn't tested any other charge. The valence-band top is the perfect cell's highest level, moved by r²SCAN's step from its k-point to the true top, and the gap of 7.5 eV is DD-RSH-CAM's by our DFT code. These values leave out spin–orbit coupling, which hardly changes the ground state's gap. DD-RSH-CAM's share of exact exchange falls from 100% at short range to 26% at long range, which is the inverse of the crystal's electronic permittivity, and is half way between at 0.3 Å. Our DFT code then ran each of VASP's DD-RSH-CAM supercells again, with its own PAW files, starting from VASP's spins, and sought no other spin. The hybrid's energies and forces, the potentials for its size corrections and the perfect cell's levels are all our DFT code's. VASP's runs give only the shapes and heights of the defect's orbitals, which decide whether a state counts, and the atoms' shares of the spin.", "A hybrid can put a charge's structures and spins in another order than r²SCAN does, and tends to favour bonds between anions. So any other one that r²SCAN had relaxed was to be repeated too, if by r²SCAN's differences of energy it would come within 0.2 eV of being stable in DD-RSH-CAM, or within 0.8 eV where it has more such bonds than r²SCAN's choice. That added one run, at a charge of −1, but that changes none of the stable states.", "As the Fermi level rises through the gap, the defect's charge goes from +3 to −1, then −5. (+3/−1) lies 2.98 eV above the valence-band top and 4.50 eV below the conduction-band bottom. It takes more than one electron at once (negative U), and there the charge +2 lies 0.23 eV higher, +1 lies 0.30 eV higher and 0 lies 0.50 eV higher. (−1/−5) lies 3.62 eV above the valence-band top and 3.87 eV below the conduction-band bottom. It takes more than one electron at once, but a charge between may be stable, so a negative U isn't shown.", "Counting from the valence-band top, the study from r²SCAN's energies, in HSE06's gap of 5.8 eV, has (+3/−1) at 1.91 eV; (−1/−4) at 2.43 eV; (−4/−5) at 2.53 eV. That puts (+3/−1) 3.88 eV, (−1/−4) 3.35 eV and (−4/−5) 3.25 eV below HSE06's conduction-band bottom. That study's energy at a charge of −4 isn't plain r²SCAN's, whose self-interaction tends to spread a carrier. The trapped hole's energy is taken from its orbital, as calculated in the same structure without that carrier.", "At a charge of −5, its 6 nearest O (at first 1.99 Å away) move about 0.2 Å outwards. At a charge of −1, one O atom nearby moves 1.6 Å, and then has 2 O at 1.45 Å. At a charge of +3, one O atom nearby moves 1.6 Å, and then has 2 O at 1.46 Å, while one other O atom moves 1.6 Å, and 6 atoms have between them formed 4 O–O bonds of 1.46 Å.", "At a charge of +2, DD-RSH-CAM leaves a force of 2.2 eV/Å, net of any in the perfect cell, on an atom of a localised state that misses being stable by 0.23 eV, so that state might gain up to some tenths of an eV by relaxing. With self-interaction taken out, the study in r²SCAN traps a hole 2.53 eV from the valence-band top, at a charge of −4. Methods can differ by half an eV or more on such a carrier, even on one structure.", "At a charge of −1 at least one starting structure didn't settle, or rearranged the whole cell, and is left out. At a charge of −3 or above, the vacancy's holes can bond the anions around it in many ways. So further starting structures brought those anions together, or moved one towards the empty site. The most promising new structures, if any, were also relaxed in r²SCAN, and count where it finds them clearly lower. A still lower one isn't ruled out. At a charge of −5 the correction for the cell's size is 2.7 eV. It takes the charge as a point, and hasn't been tested here at so high a charge, so what rests on that state is less sure than usual.", "The study in r²SCAN has these doubts, which the hybrid hasn't tested. With the Fermi level at the conduction-band bottom, Sc on Sb's site and a distant vacancy of Sc together may cost less, so there this vacancy may turn into such a pair.", "Separate calculations, on this crystal or similar ones, suggest that, at a charge of −3, −4 or −5, the vacancy may have a lower structure than this search found, in which an atom of another element has left its own site for the empty one. So the values that this is estimated to change most aren't given, and others may be off by some tenths of an eV. The other values and notes are for the structures that were found, which may persist behind a barrier that wasn't calculated."]}, "run_times": {"this_property": ["Our DFT code, r²SCAN DFPT permittivity and Born charges with their ground state (20 atoms, 36 k-points, further k-points of its own for the field's response): 17 s on 16 vCPUs (AMD EPYC).", "Our DFT code, RPA@r²SCAN dielectric matrix at one q-point with its ground state (20 atoms, 2 k-points, 1,015 empty bands, 150 eV screening cutoff): 20 s on 16 vCPUs (AMD EPYC).", "Our DFT code, DD-RSH-CAM single point (20 atoms, 24 k-points): 61 s on 16 vCPUs (AMD EPYC).", "Our DFT code, DD-RSH-CAM's screened stand-in single point with band energies (20 atoms, 24 k-points, bands at 1 k-point): 73 s on 16 vCPUs (AMD EPYC).", "Our DFT code, r²SCAN single point (20 atoms, 36 k-points): 13 s on 4 vCPUs (AMD EPYC).", "Our DFT code, HSE06 single point with band energies (20 atoms, 24 k-points, bands at 1 k-point): 56 s on 16 vCPUs (AMD EPYC).", "Our DFT code, r²SCAN single point with band energies (20 atoms, 72 k-points, bands at 4 k-points): 20 s on 4 vCPUs (AMD EPYC).", "Our DFT code, r²SCAN DFPT Γ-point phonons, permittivity and Born charges with their ground state (20 atoms, 36 k-points, further k-points of its own for the field's response): 42 s on 16 vCPUs (AMD EPYC).", "pydefect, finite-size charge corrections, 123 runs: 1 to 5 s each on 4 vCPUs, summing to 5.1 min.", "Our DFT code, DD-RSH-CAM single point of a supercell, 12 runs (1 k-point): from 3.5 min (79 atoms) to 15 min (79 atoms, spin-polarised) on 4 vCPUs (Intel Xeon), summing to 87 min.", "Its runs, timed or not, include those on the perfect crystal, and the semilocal search for the defect's structures."]}}